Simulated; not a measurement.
{"formula": "RbPb2LaBr8", "space_group": "P2/m", "property": "spin–orbit splittings at the band edges", "method": {"name": "r²SCAN with spin–orbit coupling", "program": "dft", "known_error": "In our tests on 11 semiconductors with no atom heavier than tellurium, r²SCAN's split-off energies were typically 5% under the measured ones (in Carrier and Wei, arXiv:cond-mat/0403409), while its gaps are usually too narrow, and its spin splittings have had only one test against measurement (Sakano et al., arXiv:1205.3005)."}, "notes": ["The bands, and so the gap, were made self-consistent with spin–orbit coupling, with no atom moved.", "The crystal has an inversion, which with time reversal keeps every level twofold, so no band's spins are split.", "Coordinates of k are in the reciprocal axes of the conventional cell.", "The remaining notes are on the crystal's structure and ground state.", "Without spin–orbit coupling, the gap in r²SCAN+rVV10 of a halide of Tl or Pb is typically about 10% too narrow.", "With spin–orbit coupling a gap in r²SCAN+rVV10 is usually too narrow, so it needn't be nearer the real one than the gap without."], "values": {"r²SCAN_gap_without_the_coupling_eV": 3.37, "r²SCAN_gap_with_the_coupling_eV": 2.8, "valence_top_at": "zone-boundary point k = (0.5, 0, 0)", "conduction_bottom_at": "zone-boundary point k = (0.5, 0, 0)", "valence_spin_splitting_meV": 0, "valence_spin_splitting_coefficient_α_eV_Å": 0, "conduction_spin_splitting_meV": 0, "conduction_spin_splitting_coefficient_α_eV_Å": 0}, "structure": {"cell": {"a": 6.908, "b": 9.278, "c": 7.14, "beta": 90.64}, "sites": [["Rb", "1a", 0, 0, 0], ["Pb", "2l", 0.5, 0.2459, 0.5], ["La", "1b", 0, 0.5, 0], ["Br", "2m", 0.2571, 0, 0.6139], ["Br", "2n", 0.2387, 0.5, 0.6548], ["Br", "4o", 0.2619, 0.2773, 0.1456]], "relaxed_in": "r²SCAN+rVV10", "starting_structure": "a calculated one from the Alexandria database"}, "ground_state": {"method": "r²SCAN+rVV10", "program": "dft", "energy_above_hull_meV_per_atom": 95, "magnetic_order": "none"}, "notes_on_the_results": {"notes": ["Without the coupling, neither edge is a threefold level that lies clear of the other bands, so no split-off energy is given."]}, "run_times": {"this_property": ["r²SCAN single point, 2 runs (12 atoms): 16 s (24 k-points) and 36 s (96 k-points) on 4 vCPUs (Intel Xeon).", "r²SCAN single point with band energies, 2 runs (12 atoms, 24 k-points): 9 s (bands at 35 k-points) and 13 s (bands at 64 k-points) on 16 vCPUs (Intel Xeon).", "r²SCAN+SOC single point with band energies (12 atoms, 24 k-points, with a search for the band edges over many further k-points): 19 s on 16 vCPUs (Intel Xeon).", "Together these used 14 vCPU-minutes."]}}